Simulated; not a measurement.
{"material": "Ru(0001) on WO₂(111) (tugarinovite structure)", "family": "metal films on metallic oxides", "design": {"metal": "Ru(0001)", "substrate": "WO2(111)"}, "interface": "Ru(0001) on WO₂(111) (tugarinovite structure)", "metal_structure": "hcp", "model": "A clean film on a clean face, at 0 K. It is strained to a common cell with at least six of its atoms to a layer, and never to a smaller one or a multiple of that, even where the two lattices match, so it usually meets the face at many different sites. The work of adhesion is the work to part them, or twice the metal's surface energy if that is less. The contact angle follows from it by the Young–Dupré equation.", "method": "r²SCAN+rVV10 with PAW at 450 eV, in the DFT code. The learned potential PET-MAD searched for the face's reconstruction and the film's placing, and DFT relaxed the lowest that it found, with the ceramic's lower half held and the film's outer layers rigid. There is no dipole correction. Each material's crystal and surface energy, and an insulator's band edges, were calculated once beforehand, and aren't among this design's timed runs.", "check_against_measurements": {"summary": "No measurement of wetting was found for these crystals, so the values are unchecked. On insulating oxides and halides, the same method's changes were 0.73 J/m² off, against 0.84 for predicting none.", "properties": {}}, "known_limit": "The work to part is the strained film's, while the metal's surface energy is the unstrained one. The contact angle, the cap on the work of adhesion and any interface energy therefore mix the two, and may be biased where the strain changes the film's area by over 5%, as it does in this cell. The size of that bias wasn't calculated. There is no Hubbard U, and no spin unless the metal is a magnet, so the oxide's metal ions at the cut face may be poorly described.", "work_of_adhesion_J_per_m2": 2.88, "work_to_part_J_per_m2": 2.88, "work_to_part_before_sides_relax_J_per_m2": 3.66, "work_to_part_by_PET_MAD_J_per_m2": 2.3, "given_back_as_sides_relax_J_per_m2": {"film": 0.04, "ceramic": 0.74}, "contact_angle_degrees": 96, "metal_surface_energy_J_per_m2": 3.24, "ceramic_surface_energy_mean_of_both_faces_J_per_m2": 2.12, "first_layer_above_highest_ceramic_atom_angstrom": 1.99, "first_layer_to_nearest_ceramic_atom": {"Ru–O": {"least_angstrom": 2.04, "mean_angstrom": 2.63, "film_atoms": 8, "film_atoms_near_the_least": 4, "near_means_within_angstrom": 0.35}, "Ru–W": {"least_angstrom": 2.75, "mean_angstrom": 2.87, "film_atoms": 8, "film_atoms_near_the_least": 8, "near_means_within_angstrom": 0.35}}, "in_the_top_angstrom_of_a_cell_of_the_bare_face": "4 O and 4 W", "area_angstrom2": 54.8, "film_principal_strains": [0.0496, 0.0378], "angle_as_laid_between_film_shortest_in_plane_bond_and_face_shortest_repeat_degrees": 19.3, "k_mesh": [4, 4, 1], "crystals": ["WO₂ is indexed in P21/c, with a = 5.550 Å, b = 4.898 Å, c = 5.660 Å, β = 120.7°, as DFT relaxed it. It started from the Crystallography Open Database's entry 1548686, which PET-MAD relaxed first."], "structure_relaxed_by_PET_MAD": {"cell_angstrom": [[4.809, -5.628, 0.0], [4.935, 5.628, 0.0], [0.0, 0.0, 27.636]], "elements": ["O", "O", "O", "O", "W", "W", "W", "W", "O", "O", "O", "O", "O", "O", "O", "O", "W", "W", "W", "W", "O", "O", "O", "O", "O", "O", "O", "O", "W", "W", "W", "W", "O", "O", "O", "O", "O", "O", "O", "O", "W", "W", "W", "W", "O", "O", "O", "O", "Ru", "Ru", "Ru", "Ru", "Ru", "Ru", "Ru", "Ru", "Ru", "Ru", "Ru", "Ru", "Ru", "Ru", "Ru", "Ru", "Ru", "Ru", "Ru", "Ru", "Ru", "Ru", "Ru", "Ru", "Ru", "Ru", "Ru", "Ru", "Ru", "Ru", "Ru", "Ru"], "positions_angstrom": [[8.43, -0.699, 5.549], [3.389, -3.56, 5.564], [3.521, 2.127, 5.54], [3.635, -0.738, 5.5], [7.28, 0.528, 6.347], [4.581, -2.33, 6.296], [4.653, 3.402, 6.317], [2.529, 0.549, 6.277], [5.902, 1.89, 6.783], [6.012, -0.975, 6.818], [1.217, -0.932, 6.73], [5.84, -3.805, 6.776], [3.616, -1.861, 7.881], [3.498, 0.993, 7.881], [8.269, 0.96, 7.936], [3.657, 3.821, 7.915], [2.306, -0.548, 8.442], [4.844, 2.312, 8.478], [4.74, -3.424, 8.479], [7.073, -0.562, 8.521], [1.027, 0.608, 9.221], [6.224, 3.53, 9.251], [5.995, -2.226, 9.259], [5.734, 0.668, 9.335], [3.774, 2.298, 10.242], [8.142, -0.548, 10.263], [3.301, -0.557, 10.256], [3.697, -3.384, 10.247], [7.144, -2.214, 11.098], [4.664, -5.037, 11.077], [4.7, 0.622, 11.108], [2.313, -2.212, 11.1], [5.763, -0.96, 11.598], [6.067, -3.791, 11.586], [6.124, 1.864, 11.609], [0.912, -0.981, 11.602], [8.522, 1.056, 12.635], [3.365, -1.758, 12.677], [8.225, -1.763, 12.664], [3.628, 1.073, 12.664], [7.178, 2.273, 13.397], [4.724, -0.509, 13.402], [4.793, 5.094, 13.376], [7.089, -3.349, 13.412], [5.792, 3.499, 13.859], [6.153, 0.678, 13.86], [1.261, 0.68, 13.854], [5.714, -2.115, 13.863], [5.984, 0.491, 15.881], [8.4, -0.956, 15.866], [3.521, -0.96, 15.872], [5.959, -2.295, 15.876], [3.546, 1.893, 15.86], [6.024, 3.331, 15.876], [3.485, -3.737, 15.867], [5.914, -5.138, 15.879], [4.345, 0.439, 17.896], [6.782, -0.934, 17.906], [1.907, -0.933, 17.906], [4.321, -2.364, 17.898], [6.763, -3.747, 17.89], [4.384, 3.265, 17.895], [6.825, 1.882, 17.892], [4.282, -5.191, 17.896], [5.981, 0.463, 20.008], [8.401, -0.944, 20.008], [3.529, -0.944, 20.008], [5.949, -2.351, 20.008], [3.561, 1.87, 20.008], [6.013, 3.277, 20.008], [3.498, -3.758, 20.008], [5.918, -5.165, 20.008], [4.357, 0.463, 22.136], [6.777, -0.944, 22.136], [1.905, -0.944, 22.136], [4.325, -2.351, 22.136], [6.746, -3.758, 22.136], [4.389, 3.277, 22.136], [6.809, 1.87, 22.136], [4.294, -5.165, 22.136]]}, "structure_relaxed_by_DFT": {"cell_angstrom": [[4.809, -5.628, 0.0], [4.935, 5.628, 0.0], [0.0, 0.0, 27.636]], "elements": ["O", "O", "O", "O", "W", "W", "W", "W", "O", "O", "O", "O", "O", "O", "O", "O", "W", "W", "W", "W", "O", "O", "O", "O", "O", "O", "O", "O", "W", "W", "W", "W", "O", "O", "O", "O", "O", "O", "O", "O", "W", "W", "W", "W", "O", "O", "O", "O", "Ru", "Ru", "Ru", "Ru", "Ru", "Ru", "Ru", "Ru", "Ru", "Ru", "Ru", "Ru", "Ru", "Ru", "Ru", "Ru", "Ru", "Ru", "Ru", "Ru", "Ru", "Ru", "Ru", "Ru", "Ru", "Ru", "Ru", "Ru", "Ru", "Ru", "Ru", "Ru"], "positions_angstrom": [[8.43, -0.699, 5.549], [3.389, -3.56, 5.564], [3.521, 2.127, 5.54], [3.635, -0.738, 5.5], [7.28, 0.528, 6.347], [4.581, -2.33, 6.296], [4.653, 3.402, 6.317], [2.529, 0.549, 6.277], [5.902, 1.89, 6.783], [6.012, -0.975, 6.818], [1.217, -0.932, 6.73], [5.84, -3.805, 6.776], [3.616, -1.861, 7.881], [3.498, 0.993, 7.881], [8.269, 0.96, 7.936], [3.657, 3.821, 7.915], [2.306, -0.548, 8.442], [4.844, 2.312, 8.478], [4.74, -3.424, 8.479], [7.073, -0.562, 8.521], [1.027, 0.608, 9.221], [6.224, 3.53, 9.251], [5.995, -2.226, 9.259], [5.734, 0.668, 9.335], [3.761, 2.316, 10.248], [8.149, -0.525, 10.273], [3.306, -0.532, 10.264], [3.686, -3.357, 10.251], [7.14, -2.197, 11.08], [4.661, -5.021, 11.061], [4.696, 0.64, 11.097], [2.314, -2.193, 11.082], [5.763, -0.95, 11.596], [6.055, -3.776, 11.583], [6.116, 1.879, 11.604], [0.914, -0.968, 11.598], [8.53, 1.05, 12.652], [3.35, -1.772, 12.698], [8.204, -1.772, 12.685], [3.638, 1.064, 12.689], [7.182, 2.273, 13.388], [4.719, -0.507, 13.393], [4.789, 5.099, 13.363], [7.092, -3.344, 13.405], [5.807, 3.496, 13.863], [6.136, 0.672, 13.867], [1.247, 0.675, 13.86], [5.723, -2.121, 13.87], [5.99, 0.514, 15.896], [8.41, -0.902, 15.836], [3.534, -0.905, 15.842], [5.936, -2.275, 15.889], [3.52, 1.931, 15.83], [6.001, 3.352, 15.887], [3.456, -3.698, 15.837], [5.919, -5.114, 15.894], [4.34, 0.477, 17.885], [6.788, -0.913, 17.893], [1.913, -0.913, 17.893], [4.308, -2.329, 17.881], [6.769, -3.727, 17.888], [4.372, 3.299, 17.876], [6.83, 1.902, 17.889], [4.276, -5.151, 17.885], [5.978, 0.489, 19.938], [8.398, -0.918, 19.938], [3.526, -0.918, 19.938], [5.946, -2.325, 19.938], [3.558, 1.896, 19.938], [6.01, 3.303, 19.938], [3.494, -3.732, 19.938], [5.915, -5.139, 19.938], [4.354, 0.489, 22.066], [6.774, -0.918, 22.066], [1.902, -0.918, 22.066], [4.322, -2.325, 22.066], [6.742, -3.732, 22.066], [4.386, 3.303, 22.066], [6.806, 1.896, 22.066], [4.291, -5.139, 22.066]]}, "run_times": ["search of a film's placings with PET-MAD (80 atoms): 64 s on 16 vCPUs (Intel Xeon).", "r²SCAN+rVV10 relaxation of a slab, 5 runs (32 to 80 atoms): 31 to 654 s each on 16 vCPUs (AMD EPYC, Intel Xeon)."]}